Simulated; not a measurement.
{"formula": "Cs3PrDy2S6", "space_group": "C2/m", "property": "electric field gradients and quadrupole couplings", "method": {"name": "r²SCAN+rVV10", "program": "our DFT code", "known_error": "In our tests on 74 crystals, 83 quadrupole couplings of various elements lay typically 10% from the measured ones, and within 25% four times in five, though small ones can be far off."}, "notes": ["The gradients are for atoms at rest. Vzz is the tensor's principal value of largest size. A coupling is the size of eQVzz/h, for the isotope's tabulated quadrupole moment Q (Stone, IAEA, INDC(NDS)-0833, 2021). A site's number counts its element's sites in the structure's order.", "Any hyperfine field from the 4f moments of Pr and Dy is left out.", "The remaining notes are on the crystal's structure and ground state.", "Pr and Dy are calculated as trivalent, with their 4f electrons held in the core, so those moments and levels are left out. Their PAW files are pslibrary's, regenerated with an added f projector that was set by agreement with VASP.", "The gap in r²SCAN+rVV10 is usually too narrow, but the 4f levels that are left out, above all Pr's and Tb's, can really lie inside a wide gap, and make the real one narrower still."], "values": {"sites": {"Cs1": {"Vzz_1e21_V_per_m2": -17.0, "asymmetry": 0.03, "isotope": "133Cs", "quadrupole_coupling_size_MHz": 1.41, "highest_NQR_line_MHz": 0.303}, "Cs2": {"Vzz_1e21_V_per_m2": -16.9, "asymmetry": 0.01, "isotope": "133Cs", "quadrupole_coupling_size_MHz": 1.4, "highest_NQR_line_MHz": 0.3}, "Pr": {"Vzz_1e21_V_per_m2": null}, "Dy": {"Vzz_1e21_V_per_m2": null}, "S1": {"Vzz_1e21_V_per_m2": -0.45, "asymmetry": 0.78, "Vzz_axis": "at 86° to its shortest bond (to Dy)", "isotope": "33S", "quadrupole_coupling_size_MHz": 0.751, "highest_NQR_line_MHz": 0.412}, "S2": {"Vzz_1e21_V_per_m2": -0.43, "asymmetry": 0.63, "Vzz_axis": "towards a neighbouring Pr", "isotope": "33S", "quadrupole_coupling_size_MHz": 0.723, "highest_NQR_line_MHz": 0.385}}}, "structure": {"cell": {"a": 7.13, "b": 12.35, "c": 8.38, "beta": 106.48}, "sites": [["Cs", "2a", 0, 0, 0], ["Cs", "4g", 0, 0.3353, 0], ["Pr", "2d", 0, 0.5, 0.5], ["Dy", "4h", 0, 0.1668, 0.5], ["S", "4i", 0.2171, 0, 0.6845], ["S", "8j", 0.234, 0.3278, 0.6854]], "relaxed_in": "r²SCAN+rVV10", "starting_structure": "a calculated one from the Alexandria database"}, "ground_state": {"method": "r²SCAN+rVV10", "program": "our DFT code", "energy_above_hull_meV_per_atom": 7, "magnetic_order_without_4f_moments": "none"}, "notes_on_the_results": {"notes": ["In 10²¹ V/m², Vzz comes out as +6.4 (asymmetry 0.05) at Pr and +4.11 (asymmetry 0.04) at Dy. That isn't given as a value, since the 4f electrons are frozen as a round shell, which leaves out their own gradient.", "By Löwdin's projections, S1's p orbital along the axis of Vzz holds 1.59 electrons, and the two across it 1.60 each on average; S2's p orbital along the axis of Vzz holds 1.59 electrons, and the two across it 1.60 each on average. These counts move charge from anions to cations, so they compare only between sites with like neighbours, and to about 0.03 electron. In our tests an imbalance of under 0.2 electron followed the gradient poorly."]}, "run_times": {"this_property": ["Our DFT code, r²SCAN+rVV10 single point with electric field gradients (12 atoms, 108 k-points): 12 s on 16 vCPUs (Intel Xeon).", "Our DFT code, r²SCAN+rVV10 single point (12 atoms, 108 k-points): 15 s on 16 vCPUs (Intel Xeon).", "Together these used 7.2 vCPU-minutes."]}}